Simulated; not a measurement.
{"formula": "Mo0.625W0.375O3", "space_group": "P2_1/c", "property": "random alloy", "of": {"alloy": "Mo1-xWxO3", "x": 0.375}, "method": {"name": "r²SCAN on a special quasirandom cell of 128 atoms, at 0 K and without the entropy of mixing; the gap is HSE06's without spin–orbit coupling, self-consistent on one k-point, plus what a dense mesh adds in the end members, and with degenerate band edges averaged", "program": "The DFT code, and icet 4.0 for the arrangement", "known_error": "In our tests on 25 oxides of early transition metals to which it gave 2 to 4 eV, HSE06 missed the measured gap, mostly an edge of absorption, by 0.4 eV on average, and was usually too wide; in 15 alloys, mostly of tetrahedral semiconductors, its bowing was 0.2 eV off on average."}, "notes": ["W is spread evenly over 2 kinds of site, though real atoms may prefer one.", "The formation energy is relative to bcc Mo, bcc W and O₂ molecules.", "Our list of phases has no other structure of this formula, so none was compared."], "values": {"band_gap_eV": 2.81, "band_gap_with_spin_orbit_eV": 2.76, "gap_type": "direct", "valence_top_at": "Γ", "conduction_bottom_at": "Γ", "bowing_at_this_x_eV": 0.24, "end_members_gaps_in_this_structure_eV": {"MoO3": 2.83, "WO3": 2.93}, "mixing_energy_meV_per_atom": 3.5, "interaction_parameter_eV_per_shared_site": 0.06, "formation_energy_eV_per_atom": -2.157, "density_g_per_cm3": 5.49, "volume_Å3_per_atom": 13.38, "volume_above_vegards_law_percent": -0.2}, "structure": {"cell": {"a": 7.27, "b": 7.57, "c": 10.559, "beta": 132.55}, "sites": [[{"Mo": 0.625, "W": 0.375}, "4e", 0.0395, 0.037, 0.285], [{"Mo": 0.625, "W": 0.375}, "4e", 0.465, 0.5298, 0.7113], ["O", "4e", 0.0222, 0.2399, 0.7313], ["O", "4e", 0.209, 0.0141, 0.9965], ["O", "4e", 0.2171, 0.0457, 0.5047], ["O", "4e", 0.2831, 0.5348, 0.2832], ["O", "4e", 0.2856, 0.5347, 0.7865], ["O", "4e", 0.4945, 0.7398, 0.2124]], "relaxed_in": "r²SCAN", "starting_structure": "one between the relaxed MoO3 and WO3, both begun in the structure of MoO3, which is a calculated one from the Materials Project"}, "ground_state": {"method": "r²SCAN", "program": "dft", "energy_above_hull_meV_per_atom": 3}, "notes_on_the_results": {"notes": ["The gap with spin–orbit coupling is HSE06's, less the 0.05 eV that the coupling takes from r²SCAN's gap in this cell.", "The structure is the supercell's average, in MoO3's symmetry, and the atoms lie up to 0.06 Å from its sites. A learned potential took the relaxation's first steps, and DFT finished it.", "The MoO₃ on the hull lies 28 meV per atom below a measured form, which is in space group Pnma (COD 9014987)."]}, "run_times": {"this_property": ["The learned potential PET-MAD, first guess at the structure, which DFT may not use, 2 runs (32 atoms): 16 to 29 s each on 4 vCPUs.", "r²SCAN single point, 5 runs (32 atoms): from 6 s (24 k-points, spin-polarised) to 13 s (3×3×3 k-mesh, spin-polarised) on 16 vCPUs (AMD EPYC), summing to 46 s.", "r²SCAN single point, 3 runs (32 atoms): from 21 s (32 k-points) to 59 s (96 k-points) on 4 vCPUs, summing to 1.7 min.", "r²SCAN relaxation (32 atoms, 3×3×3 k-mesh, 11 steps): 51 s on 4 vCPUs (Intel Xeon Platinum 8488C).", "r²SCAN relaxation, 4 runs: from 6 s (32 atoms, 3×3×3 k-mesh, 3 steps) to 3.3 min (128 atoms, 2×2×2 k-mesh, 10 steps) on 16 vCPUs (AMD EPYC), summing to 3.9 min.", "r²SCAN single point with band energies, 4 runs: from 8 s (32 atoms, 3×3×3 k-mesh, bands at 5 k-points) to 19 s (128 atoms, 1 k-point, bands at 1 k-point) on 16 vCPUs (AMD EPYC), summing to 53 s.", "r²SCAN single point with band energies, 3 runs (32 atoms): from 10 s (4 k-points, bands at 1 k-point) to 16 s (24 k-points, bands at 5 k-points) on 4 vCPUs (AMD EPYC), summing to 38 s.", "The learned potential PET-MAD, relaxations of the shaken end members, with the choice of their supercell (128 atoms): 72 s on 4 vCPUs (AMD EPYC).", "HSE06 single point with band energies, 4 runs (32 atoms, bands at 1 k-point): from 33 s (3×3×3 k-mesh) to 1.8 min (4 k-points) on 16 vCPUs, summing to 3.9 min.", "icet and the learned potential PET-MAD, search for a special quasirandom structure, and its relaxation to start DFT from (128 atoms): 99 s on 4 vCPUs (AMD EPYC).", "r²SCAN+SOC single point with band energies, 3 runs (bands at 1 k-point): from 9 s (32 atoms, 4 k-points) to 1.9 min (128 atoms, 1 k-point) on 16 vCPUs, summing to 2.2 min.", "HSE06 single point with unfolded bands (128 atoms, 1 k-point, bands at 1 k-point): 19 min on 16 vCPUs (AMD EPYC).", "Together these used 8.6 vCPU-hours.", "Its runs, timed or not, include those on its pure end members."]}}